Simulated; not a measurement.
{"defect": "a vacancy of O", "place": "1.8 Å into the orthorhombic HfO₂ from interface 1, orthorhombic HfO₂(100) under amorphous SiO₂", "stack": "orthorhombic HfO₂(100) on amorphous SiO₂", "series": ["the vacancy at site 121 in a stack of orthorhombic Hf₀.₅Zr₀.₅O₂(100) on amorphous SiO₂, and in stacks of the same bonding, by the share of Zr among Hf and Zr", "the O vacancy in a stack of orthorhombic HfO₂(100) on amorphous SiO₂, by its depth at interface 1, orthorhombic HfO₂(100) under amorphous SiO₂"], "model": "The clean cell has 261 atoms and is 11.3 × 11.3 Å in the plane. It repeats 13 Å of orthorhombic HfO₂ and 13 Å of amorphous SiO₂, with no vacuum. The periodic stack has 13 Å of orthorhombic HfO₂(100), at its own lattice, and 13 Å of amorphous SiO₂, with two abrupt interfaces and no hydrogen. The crystal's longest axis is normal to the interfaces, so it is polarised along them, and not across them. The glass was melted and quenched between the crystal's faces, with springs to keep the crystal whole, on the learned potential NEP89, and then annealed on the learned potential PET-MAD, while a restraint kept the layers from polarising along the normal. This one was chosen from 8 that r²SCAN relaxed, by their energies, gaps, built-in fields and odd coordinations. r²SCAN aged it by keeping whichever of 210 local disturbances lowered it, and relaxed its atoms and its period. It is one model of many possible local structures.", "method": "Plane-wave PAW DFT in our DFT code, with waves that fade out about a cutoff of 510 eV and end at 561, the one k-point (¼, ¼, ¼) and 0.01 eV of Gaussian smearing. The meta-GGA r²SCAN and the screened hybrid HSE06 each relaxed all the atoms, at a fixed lattice. The learned potential PET-MAD, which knows no charge, relaxed 36 starts near this site and proposed 4 forms. Rough neutral single points, and then the relaxed states' orbitals, suggested which charges could be stable with the Fermi level between about -0.6 and 6.9 eV on HSE06's scale below. No charge past ±4 was tried, nor past ±2 in a cell that differs from the clean one only by an O atom or an added H. r²SCAN relaxed the likeliest forms, and some that were built by rule, with the charge +2, +1, 0, −1 or −2. In each charge that it held, it also relaxed any new form among the lowest two that another learned potential found from those forms and 32 or more distortions. That search had two rounds, whose starts and forms are counted together, repeats included. The second had more and other distortions, and handed up to twice as many forms to r²SCAN. HSE06 relaxed the lowest of them and further starts, with the charge +2, +1, 0, −1 or −2. Each charge's lowest state was then solved again, in every functional, with a free spin and a search for lower electronic states. A charge counts only if it stays at the defect. Its periodic images are removed by this study's own solution of Komsa and Pasquarello's model, with a Gaussian charge and a fitted dipole between layers of calculated permittivity, lined up at the far atoms. As a check, HSE06 relaxed each state again in a cell of twice the area, without that search. A layer's band edges are calculated apart, in the same functional on a k-mesh, and lined up by the potential at its inner atoms. They are the bulk material's, and lack a thin layer's confinement, though a monolayer's are those of the lone sheet. A crystal's have r²SCAN's shift from spin–orbit coupling, which nothing else has, and a glass's lie in the tails of its bands. No energy has vibrations or temperature.", "known_errors": "Against 10 measured levels of dangling bonds at Si and SiC under SiO₂, HSE06 was 0.58 eV off on average (28% of the gap). That failed our check, as it did no better between like cases than predicting no change. On Si its +1/0 levels were on average 0.31 eV too low (28%), and its 0/−1 levels 0.13 eV too high (12%). On SiC those of a C adatom over a second-layer C, which may not be the measured centre, were 2.01 eV too high (62%). Against 46 measured levels of main-group defects in bulk crystals, placed in the middle of such stacks' channels, HSE06 gave a value for 43, and was 0.13 eV off on average (7% of the gap). That missed our marks, but beat predicting no change between like cases. Against 24 measured levels of transition metals placed likewise, HSE06 was 0.18 eV off on average (13% of the gap). That passed our check. Against 9 measured levels in insulators, which are less surely assigned, HSE06 gave a value for 7, and was 0.54 eV off on average (8% of the insulator's calculated gap), mostly too low. That missed our marks, but beat predicting no change between like cases. Against 36 measured valence offsets at insulators, HSE06 was 0.73 eV off on average (36% of their size), mostly too low. That missed our marks, but beat predicting no change between like cases. HSE06's isotropic hyperfine couplings were a median of 22% from 9 measured ones. That missed our marks, but beat predicting no change between like cases. This stack's HSE06 barrier for holes from orthorhombic HfO₂ into amorphous SiO₂, as a mean over its interfaces, is 0.52 eV (52%) under the median of 2 laboratories' measurements. A 4×4 k-mesh moved r²SCAN's formation energies of seven defects by up to 0.03 eV (about 1%) in a stack on Si that is 12 Å wide, and a Si vacancy's by 0.18 eV (about 5%) in one of 11 Å. The search for forms had one round unless the method says two, and it can miss a lower one, above all in a glass. After one round, a harder search put some charge over 0.1 eV lower in r²SCAN in 18 of 70 random defects, by 0.55 eV on average (19% of those formation energies) and up to 1.3. After two, a third round did so in 8 of 50 others, by 0.47 eV on average (23% of those formation energies) and up to 1.0. A state with fewer than two unpaired electrons had our DFT code's light search for lower electronic states, and its standard one lowered none of 180 such states. In 139 defects, VASP's r²SCAN levels on the same structures differed by 0.02 eV on average (0.8% of the first layer's HSE06 gap).", "notes": ["In HSE06's charge +2 every held start rebonded, so that the defect left the site at which it was made, or spread into the glass. A level to a charge that stayed includes that rearrangement, which needn't be undone when the carrier returns."], "conventions": "Edges, levels and orbitals count from each functional's own valence edge of orthorhombic HfO₂, where that layer comes nearest to the defect. A formation energy has the Fermi level there, and exchanges atoms with O₂ molecules. Atoms keep their numbers in the clean stack. The near atoms' places count from the defect's centre, with z across the layers. Each is at its periodic image nearest that, so a bond may cross the cell's edge. An IAO charge is an atom's charge in our DFT code's intrinsic atomic orbitals. A distortion includes any shift of whole layers against each other, which so small a cell can exaggerate.", "the_site_in_the_clean_stack_in_HSE06": {"atoms": [{"atom": "O121", "bonds_angstrom": ["Hf 2.044", "Hf 2.089", "Hf 2.189"], "bond_angles_degrees": [103.6, 108.7, 147.4], "iao_charge": -0.79}], "distances_between_its_neighbours_angstrom": [3.36, 3.44, 3.97]}, "band_edges_eV": {"HSE06": {"orthorhombic HfO₂": {"valence": 0.0, "conduction": 6.03}, "amorphous SiO₂": {"valence": -0.57, "conduction": 6.9}}, "HISS": {"orthorhombic HfO₂": {"valence": 0.0, "conduction": 6.91}, "amorphous SiO₂": {"valence": -0.61, "conduction": 7.93}}, "TASK": {"orthorhombic HfO₂": {"valence": 0.0, "conduction": 5.81}, "amorphous SiO₂": {"valence": -0.56, "conduction": 7.93}}, "r²SCAN": {"orthorhombic HfO₂": {"valence": 0.0, "conduction": 4.89}, "amorphous SiO₂": {"valence": -0.5, "conduction": 5.87}}, "G₀W₀ from HSE06, in the bulk crystal, on HSE06's scale, with no like correction to the defect's levels": {"known_error": "G₀W₀'s edges aren't shown to be better than the hybrids'. It has no vertex terms or vibrations, its gap of Si is 1.41 eV, or 26% over the 1.12 measured at room temperature, and a start from r²SCAN made seven crystals' gaps 6 to 15% narrower.", "orthorhombic HfO₂": {"valence": -0.82, "conduction": 6.08}}}, "lowest held charges as the Fermi level rises through the gap of orthorhombic HfO₂": {"HSE06": ["+2", "0", "−2"], "HISS": ["+2", "0", "−2"], "TASK": ["+2", "−2"], "r²SCAN": ["+2", "−2"]}, "charge_transition_levels": [{"charges": "+2/+1", "eV": {"HSE06": 5.98, "HISS": 6.79, "TASK": 5.52, "r²SCAN": 5.18}, "against orthorhombic HfO₂": {"in the gap": ["HSE06", "HISS", "TASK"], "over the conduction edge": ["r²SCAN"]}, "in_HSE06": {"both_charges_can_be_the_lowest": false, "mass_weighted_distortion_angstrom_root_u": 16.4, "note": "The two charges differ in their bonds, so the distortion and any relaxation energy include that rebonding, which may have a barrier.", "from the edges of orthorhombic HfO₂, eV": {"over_valence": 5.98, "under_conduction": 0.05}, "from the edges of amorphous SiO₂, eV": {"over_valence": 6.55, "under_conduction": 0.93}, "at the fixed atoms of charge +1": {"vertical_level_eV": 2.06}, "eV in a cell of twice the area": 5.93}}, {"charges": "+2/0", "eV": {"HSE06": 4.97, "HISS": 5.72, "TASK": 4.58, "r²SCAN": 4.2}, "against orthorhombic HfO₂": {"in the gap": ["HSE06", "HISS", "TASK", "r²SCAN"]}, "in_HSE06": {"both_charges_can_be_the_lowest": true, "mass_weighted_distortion_angstrom_root_u": 17.0, "note": "The two charges differ in their bonds, so the distortion and any relaxation energy include that rebonding, which may have a barrier.", "from the edges of orthorhombic HfO₂, eV": {"over_valence": 4.97, "under_conduction": 1.06}, "from the edges of amorphous SiO₂, eV": {"over_valence": 5.54, "under_conduction": 1.93}, "eV in a cell of twice the area": 4.95}}, {"charges": "+2/−2", "eV": {"HSE06": 4.98, "HISS": 5.75, "TASK": 4.55, "r²SCAN": 4.17}, "against orthorhombic HfO₂": {"in the gap": ["HSE06", "HISS", "TASK", "r²SCAN"]}}, {"charges": "+1/0", "eV": {"HSE06": 3.97, "HISS": 4.64, "TASK": 3.65, "r²SCAN": 3.23}, "against orthorhombic HfO₂": {"in the gap": ["HSE06", "HISS", "TASK", "r²SCAN"]}, "in_HSE06": {"both_charges_can_be_the_lowest": false, "mass_weighted_distortion_angstrom_root_u": 3.4, "from the edges of orthorhombic HfO₂, eV": {"over_valence": 3.97, "under_conduction": 2.06}, "from the edges of amorphous SiO₂, eV": {"over_valence": 4.53, "under_conduction": 2.94}, "at the fixed atoms of charge +1": {"vertical_level_eV": 5.02, "relaxation_energy_eV": 1.05}, "at the fixed atoms of charge 0": {"vertical_level_eV": 2.9, "relaxation_energy_eV": 1.07}, "eV in a cell of twice the area": 3.97}}, {"charges": "0/−1", "eV": {"HSE06": 5.2, "HISS": 6.03, "TASK": 4.68, "r²SCAN": 4.27}, "against orthorhombic HfO₂": {"in the gap": ["HSE06", "HISS", "TASK", "r²SCAN"]}, "in_HSE06": {"both_charges_can_be_the_lowest": false, "mass_weighted_distortion_angstrom_root_u": 7.9, "note": "The two charges differ in their bonds, so the distortion and any relaxation energy include that rebonding, which may have a barrier.", "from the edges of orthorhombic HfO₂, eV": {"over_valence": 5.2, "under_conduction": 0.83}, "from the edges of amorphous SiO₂, eV": {"over_valence": 5.76, "under_conduction": 1.71}, "at the fixed atoms of charge 0": {"vertical_level_eV": 6.19}, "at the fixed atoms of charge −1": {"vertical_level_eV": 3.37, "relaxation_energy_eV": 1.82}, "eV in a cell of twice the area": 5.21}}, {"charges": "0/−2", "eV": {"HSE06": 4.98, "HISS": 5.78, "TASK": 4.51, "r²SCAN": 4.13}, "against orthorhombic HfO₂": {"in the gap": ["HSE06", "HISS", "TASK", "r²SCAN"]}, "in_HSE06": {"both_charges_can_be_the_lowest": true, "note": "The two charges differ in their bonds, so the distortion and any relaxation energy include that rebonding, which may have a barrier.", "from the edges of orthorhombic HfO₂, eV": {"over_valence": 4.98, "under_conduction": 1.05}, "from the edges of amorphous SiO₂, eV": {"over_valence": 5.55, "under_conduction": 1.92}, "eV in a cell of twice the area": 4.98}}, {"charges": "−1/−2", "eV": {"HSE06": 4.77, "HISS": 5.52, "TASK": 4.34, "r²SCAN": 4.0}, "against orthorhombic HfO₂": {"in the gap": ["HSE06", "HISS", "TASK", "r²SCAN"]}, "in_HSE06": {"both_charges_can_be_the_lowest": false, "mass_weighted_distortion_angstrom_root_u": 3.6, "from the edges of orthorhombic HfO₂, eV": {"over_valence": 4.77, "under_conduction": 1.26}, "from the edges of amorphous SiO₂, eV": {"over_valence": 5.34, "under_conduction": 2.13}, "at the fixed atoms of charge −1": {"vertical_level_eV": 5.71, "relaxation_energy_eV": 0.93}, "at the fixed atoms of charge −2": {"vertical_level_eV": 3.82, "relaxation_energy_eV": 0.95}, "eV in a cell of twice the area": 4.74}}], "U = E(q+1) + E(q−1) − 2E(q), in eV, by q": {"0": {"HSE06": 1.23, "HISS": 1.39, "TASK": 1.03, "r²SCAN": 1.04}, "−1": {"HSE06": -0.42, "HISS": -0.51, "TASK": -0.34, "r²SCAN": -0.27}}, "charge_states": [{"charge": "+2", "formation_energy_eV": {"HSE06": -3.45, "HISS": -4.53, "r²SCAN": -1.61}, "in_HSE06": {"net_spin_moment_mu_B": 0, "atoms": [{"atom": "Hf46", "bonds_angstrom": {"O225": 1.968, "O243": 1.973, "O117": 2.011, "O233": 2.113, "O103": 2.187, "O98": 2.347}, "iao_charge": 1.57, "iao_charge_in_the_clean_stack": 1.56}, {"atom": "Hf41", "bonds_angstrom": {"O120": 2.095, "O243": 2.096, "O214": 2.104, "O92": 2.104, "O107": 2.142, "O190": 2.169, "O241": 2.31}, "iao_charge": 1.58, "iao_charge_in_the_clean_stack": 1.56}, {"atom": "Hf37", "bonds_angstrom": {"O83": 2.054, "O80": 2.091, "O107": 2.147, "O66": 2.178, "O118": 2.203, "O243": 2.216, "O98": 2.238}, "iao_charge": 1.57, "iao_charge_in_the_clean_stack": 1.56}, {"atom": "Hf42", "bonds_angstrom": {"O106": 2.004, "O118": 2.075, "O130": 2.096, "O132": 2.141, "O98": 2.185, "O197": 2.268}, "iao_charge": 1.64, "iao_charge_in_the_clean_stack": 1.59}, {"atom": "O243", "bonds_angstrom": {"Hf46": 1.973, "Hf41": 2.096, "Hf37": 2.216}, "bond_angles_degrees": [103.3, 108.5, 141.3], "iao_charge": -0.77, "iao_charge_in_the_clean_stack": -0.71}, {"atom": "Hf45", "bonds_angstrom": {"O137": 1.917, "O127": 2.03, "O100": 2.058, "O134": 2.107, "O117": 2.11, "O101": 2.231}, "iao_charge": 1.53, "iao_charge_in_the_clean_stack": 1.51}, {"atom": "O225", "bonds_angstrom": {"Si177": 1.63, "Hf46": 1.968}, "bond_angles_degrees": [136.4], "iao_charge": -0.83, "iao_charge_in_the_clean_stack": -0.85}], "distances_across_the_defect_angstrom": {"Hf41–Hf37": 3.38, "Hf46–Hf37": 3.4, "Hf46–Hf41": 3.84}, "new_bonds_angstrom": {"Hf37–O243": 2.22, "Hf41–O243": 2.1, "Hf48–O250": 2.8}, "broken_bonds_angstrom": {"Hf42–O243": 3.55, "Hf45–O225": 3.62}, "largest_move_of_a_host_atom_angstrom": {"within 5 Å": 2.9, "beyond": 0.96}, "included_correction_for_periodic_images_eV": 0.14, "near_atoms_angstrom": {"O243": [-0.07, 0.0, 0.08], "Hf46": [1.08, -1.58, 0.35], "Hf41": [-0.08, 2.08, 0.37], "Hf37": [-1.21, -0.26, -1.8], "O107": [-1.83, 1.49, -0.72], "O98": [-0.77, -2.27, -0.93], "O92": [1.16, 2.06, -1.33], "O214": [1.76, 1.67, 1.29], "O83": [0.65, -0.52, -2.62], "O103": [2.74, -1.01, -0.96], "O118": [-2.97, -0.79, -0.57], "O241": [-1.62, 1.71, 2.05], "O233": [2.63, -0.79, 1.54], "O225": [0.4, -2.51, 1.94], "Hf35": [2.37, 0.65, -2.24], "Hf48": [-3.21, 0.86, 1.0], "Si169": [2.54, 0.66, 2.27], "O197": [-2.74, -0.97, 1.96], "Hf42": [-2.5, -2.57, 0.38], "O117": [1.64, -3.27, -0.59], "O120": [-0.71, 3.72, -0.78], "O66": [-1.46, 1.19, -3.41], "O190": [-0.26, 3.68, 1.82], "O80": [-2.57, -1.09, -3.16], "O127": [2.18, 4.24, -0.17], "Si177": [0.78, -3.86, 2.77], "O130": [-2.06, -4.51, -0.29], "O106": [-3.98, -3.1, -0.86], "O134": [0.66, -5.01, 1.58], "O132": [-3.93, -3.06, 1.88], "O101": [0.47, -5.46, -0.98], "Hf45": [2.29, -5.08, 0.26], "O100": [3.39, -4.81, -1.46], "O137": [3.98, -5.23, 1.16]}}, "change of HSE06's formation energy in a cell of twice the area, eV": 0.05}, {"charge": "+1", "formation_energy_eV": {"HSE06": 2.53, "HISS": 2.27, "r²SCAN": 3.57}, "in_HSE06": {"net_spin_moment_mu_B": 1, "atoms": [{"atom": "Hf46", "bonds_angstrom": {"O243": 1.911, "O117": 1.998, "O225": 2.066, "O233": 2.113, "O98": 2.411, "O103": 2.508}, "iao_charge": 1.41, "iao_charge_in_the_clean_stack": 1.56}, {"atom": "Hf41", "bonds_angstrom": {"O120": 2.063, "O214": 2.073, "O92": 2.076, "O107": 2.077, "O190": 2.097, "O241": 2.322}, "iao_charge": 1.42, "iao_charge_in_the_clean_stack": 1.56}, {"atom": "Hf37", "bonds_angstrom": {"O80": 2.028, "O83": 2.038, "O98": 2.089, "O107": 2.122, "O66": 2.188, "O118": 2.209}, "iao_charge": 1.45, "iao_charge_in_the_clean_stack": 1.56}], "distances_across_the_defect_angstrom": {"Hf41–Hf37": 3.56, "Hf46–Hf37": 3.57, "Hf46–Hf41": 4.09}, "largest_move_of_a_host_atom_angstrom": {"within 5 Å": 0.23, "beyond": 0.07}, "hirshfeld_spins": {"Hf46": 0.29, "Hf41": 0.25, "Hf37": 0.15}, "hyperfine_couplings_MHz": [{"atom": "Hf46", "isotope": "Hf-177", "isotropic": 167.4, "principal_values": [152.3, 154.1, 196.0]}, {"atom": "Hf41", "isotope": "Hf-177", "isotropic": 76.4, "principal_values": [66.5, 68.6, 94.2]}, {"atom": "Hf37", "isotope": "Hf-177", "isotropic": 24.0, "principal_values": [17.9, 19.5, 34.8]}, {"atom": "O107", "isotope": "O-17", "isotropic": -15.2, "principal_values": [-26.8, -9.5, -9.4]}], "localised_orbitals": [{"eV": 2.59, "spin": "up", "filling": 1.0, "share_on_the_near_atoms": 0.9, "largest_shares": {"Hf46": 0.25, "Hf41": 0.19, "Hf37": 0.1, "O107": 0.08}}, {"eV": 4.68, "spin": "down", "filling": 0.0, "share_on_the_near_atoms": 0.88, "largest_shares": {"Hf46": 0.21, "Hf41": 0.19, "Hf37": 0.11, "O107": 0.08}}, {"eV": 5.9, "spin": "up", "filling": 0.0, "share_on_the_near_atoms": 0.43, "largest_shares": {"Hf41": 0.15, "Hf37": 0.05, "Hf32": 0.04, "Hf48": 0.04}}], "included_correction_for_periodic_images_eV": 0.03, "near_atoms_angstrom": {"Hf46": [0.91, -1.8, 0.49], "Hf41": [-0.08, 2.17, 0.37], "O107": [-1.66, 1.42, -0.74], "Hf37": [-1.25, -0.29, -1.92], "O98": [-0.8, -2.18, -1.16], "O243": [-0.7, -2.22, 1.42], "O92": [1.17, 2.11, -1.29], "O83": [0.63, -0.41, -2.7], "O214": [1.7, 1.78, 1.36], "O233": [2.44, -0.69, 1.45], "O118": [-2.93, -0.72, -0.55], "O241": [-1.62, 1.65, 2.03], "O103": [2.74, -0.98, -1.02], "Hf35": [2.35, 0.69, -2.22], "Si169": [2.44, 0.69, 2.27], "Hf48": [-3.19, 0.86, 0.96], "Hf42": [-2.43, -2.51, 0.51], "O117": [1.53, -3.2, -0.79], "O120": [-0.73, 3.77, -0.76], "O66": [-1.51, 1.23, -3.47], "O225": [1.79, -3.17, 1.76], "O190": [-0.32, 3.65, 1.84], "O80": [-2.62, -1.05, -3.21]}}, "change of HSE06's formation energy in a cell of twice the area, eV": 0.0, "higher_forms_without_the_electronic_search": {"HSE06": [{"eV_higher": 0.05, "net_spin_moment_mu_B": 1, "new_bonds_angstrom": {"Hf37–O243": 2.22}, "broken_bonds_angstrom": {"Hf45–O225": 3.52, "Hf46–O98": 3.33}}]}}, {"charge": "0", "formation_energy_eV": {"HSE06": 6.5, "HISS": 6.9, "r²SCAN": 6.8}, "in_HSE06": {"net_spin_moment_mu_B": 0, "atoms": [{"atom": "Hf46", "bonds_angstrom": {"O243": 1.909, "O117": 2.021, "O233": 2.146, "O225": 2.161, "O98": 2.366, "O103": 2.619}, "iao_charge": 1.33, "iao_charge_in_the_clean_stack": 1.56}, {"atom": "Hf41", "bonds_angstrom": {"O92": 2.063, "O214": 2.072, "O107": 2.102, "O120": 2.131, "O190": 2.147, "O241": 2.378}, "iao_charge": 1.3, "iao_charge_in_the_clean_stack": 1.56}, {"atom": "Hf37", "bonds_angstrom": {"O83": 2.054, "O98": 2.106, "O80": 2.112, "O107": 2.12, "O118": 2.208, "O66": 2.23}, "iao_charge": 1.33, "iao_charge_in_the_clean_stack": 1.56}], "distances_across_the_defect_angstrom": {"Hf41–Hf37": 3.37, "Hf46–Hf37": 3.39, "Hf46–Hf41": 3.91}, "largest_move_of_a_host_atom_angstrom": {"within 5 Å": 0.1, "beyond": 0.05}, "localised_orbitals": [{"eV": 3.32, "spin": "both", "filling": 1.0, "share_on_the_near_atoms": 0.9, "largest_shares": {"Hf46": 0.24, "Hf41": 0.21, "Hf37": 0.15, "O107": 0.06}}, {"eV": 6.03, "spin": "both", "filling": 0.0, "share_on_the_near_atoms": 0.62, "largest_shares": {"Hf41": 0.09, "Hf37": 0.09, "Hf48": 0.07, "Hf46": 0.06}}], "included_correction_for_periodic_images_eV": 0.0, "near_atoms_angstrom": {"Hf46": [0.81, -1.75, 0.45], "Hf41": [-0.08, 2.06, 0.34], "Hf37": [-1.21, -0.26, -1.83], "O107": [-1.77, 1.48, -0.76], "O98": [-0.85, -2.23, -1.16], "O92": [1.16, 2.13, -1.31], "O214": [1.71, 1.78, 1.35], "O243": [-0.72, -2.35, 1.43], "O83": [0.63, -0.45, -2.73], "O233": [2.42, -0.71, 1.42], "O241": [-1.65, 1.61, 2.06], "O118": [-2.95, -0.74, -0.56], "O103": [2.8, -0.99, -1.07], "Hf35": [2.32, 0.67, -2.2], "Si169": [2.43, 0.66, 2.24], "Hf48": [-3.19, 0.84, 0.94], "Hf42": [-2.45, -2.54, 0.5], "O117": [1.52, -3.15, -0.81], "O120": [-0.73, 3.76, -0.77], "O66": [-1.5, 1.24, -3.45], "O190": [-0.34, 3.6, 1.82], "O225": [1.79, -3.18, 1.74], "O80": [-2.61, -1.05, -3.2]}}, "change of HSE06's formation energy in a cell of twice the area, eV": 0.0, "higher_forms_without_the_electronic_search": {"r²SCAN": [{"eV_higher": 0.58, "net_spin_moment_mu_B": 0, "broken_bonds_angstrom": {"Si169–O242": 3.0}}]}}, {"charge": "−1", "formation_energy_eV": {"HSE06": 11.7, "HISS": 12.94, "r²SCAN": 11.07}, "in_HSE06": {"net_spin_moment_mu_B": 1, "atoms": [{"atom": "Hf46", "bonds_angstrom": {"O243": 1.911, "O117": 2.045, "O225": 2.104, "O233": 2.144, "O98": 2.394, "O103": 2.656}, "iao_charge": 1.31, "iao_charge_in_the_clean_stack": 1.56}, {"atom": "Hf41", "bonds_angstrom": {"O214": 2.046, "O92": 2.098, "O107": 2.1, "O120": 2.105, "O190": 2.124, "O241": 2.338}, "iao_charge": 1.37, "iao_charge_in_the_clean_stack": 1.56}, {"atom": "Hf37", "bonds_angstrom": {"O83": 2.046, "O80": 2.063, "O98": 2.096, "O107": 2.113, "O118": 2.208, "O66": 2.216}, "iao_charge": 1.4, "iao_charge_in_the_clean_stack": 1.56}, {"atom": "Si169", "bonds_angstrom": {"O254": 1.623, "O233": 1.654, "O214": 1.664}, "bond_angles_degrees": [103.3, 106.2, 107.6], "iao_charge": 1.04, "iao_charge_in_the_clean_stack": 1.78}, {"atom": "O242", "bonds_angstrom": {"Si154": 1.638, "Hf44": 2.147, "Hf50": 2.24}, "bond_angles_degrees": [109.0, 121.3, 126.4], "iao_charge": -0.86, "iao_charge_in_the_clean_stack": -0.87}], "distances_across_the_defect_angstrom": {"Hf46–Hf37": 3.5, "Hf41–Hf37": 3.51, "Hf46–Hf41": 4.01}, "broken_bonds_angstrom": {"Si169–O242": 3.02}, "largest_move_of_a_host_atom_angstrom": {"within 5 Å": 1.07, "beyond": 0.15}, "hirshfeld_spins": {"Hf37": 0.21, "Hf46": 0.21, "Si169": 0.15, "Hf41": 0.12}, "hyperfine_couplings_MHz": [{"atom": "Si169", "isotope": "Si-29", "isotropic": -285.2, "principal_values": [-313.9, -273.0, -268.8]}, {"atom": "Hf37", "isotope": "Hf-177", "isotropic": 75.3, "principal_values": [64.3, 66.9, 94.6]}, {"atom": "Hf46", "isotope": "Hf-177", "isotropic": 51.1, "principal_values": [39.2, 43.1, 71.0]}, {"atom": "O254", "isotope": "O-17", "isotropic": -18.5, "principal_values": [-27.8, -14.1, -13.5]}], "localised_orbitals": [{"eV": 1.92, "spin": "up", "filling": 1.0, "share_on_the_near_atoms": 0.85, "largest_shares": {"Si169": 0.34, "Hf46": 0.12, "Hf41": 0.09, "O233": 0.07}}, {"eV": 2.36, "spin": "down", "filling": 1.0, "share_on_the_near_atoms": 0.86, "largest_shares": {"Si169": 0.39, "Hf46": 0.12, "Hf41": 0.09, "O233": 0.08}}, {"eV": 3.81, "spin": "up", "filling": 1.0, "share_on_the_near_atoms": 0.86, "largest_shares": {"Si169": 0.17, "Hf46": 0.17, "Hf37": 0.15, "Hf41": 0.09}}, {"eV": 5.41, "spin": "down", "filling": 0.0, "share_on_the_near_atoms": 0.84, "largest_shares": {"Hf46": 0.16, "Hf37": 0.13, "Hf41": 0.13, "Si169": 0.13}}], "included_correction_for_periodic_images_eV": 0.04, "near_atoms_angstrom": {"Hf46": [0.8, -1.82, 0.53], "Hf41": [-0.09, 2.09, 0.4], "Hf37": [-1.24, -0.31, -1.89], "O107": [-1.71, 1.4, -0.75], "Si169": [1.43, 0.35, 2.08], "O98": [-0.84, -2.24, -1.17], "O92": [1.09, 2.07, -1.34], "O214": [1.72, 1.78, 1.29], "O83": [0.62, -0.46, -2.74], "O233": [2.45, -0.77, 1.41], "O243": [-0.75, -2.49, 1.42], "O103": [2.75, -0.96, -1.05], "O118": [-2.95, -0.77, -0.58], "O241": [-1.69, 1.67, 2.05], "Hf35": [2.35, 0.67, -2.22], "Hf48": [-3.21, 0.84, 0.97], "Hf42": [-2.47, -2.57, 0.5], "O117": [1.53, -3.2, -0.79], "O120": [-0.75, 3.74, -0.74], "O66": [-1.51, 1.21, -3.47], "O225": [1.77, -3.21, 1.76], "O190": [-0.34, 3.62, 1.85], "O254": [2.0, 0.5, 3.6], "O80": [-2.63, -1.07, -3.21], "Hf44": [4.25, -0.53, 0.45], "Hf50": [3.42, 2.93, 0.79], "O242": [4.33, 1.14, 1.79], "Si154": [5.33, 1.31, 3.08]}}, "change of HSE06's formation energy in a cell of twice the area, eV": 0.02, "higher_forms_without_the_electronic_search": {"r²SCAN": [{"eV_higher": 0.4, "net_spin_moment_mu_B": 1, "new_bonds_angstrom": {"Hf50–O92": 2.75}}]}}, {"charge": "−2", "formation_energy_eV": {"HSE06": 16.47, "HISS": 18.46, "r²SCAN": 15.07}, "in_HSE06": {"net_spin_moment_mu_B": 0, "atoms": [{"atom": "Hf46", "bonds_angstrom": {"O243": 1.91, "O117": 2.089, "O233": 2.167, "O225": 2.199, "O98": 2.381, "O103": 2.796}, "iao_charge": 1.23, "iao_charge_in_the_clean_stack": 1.56}, {"atom": "Hf41", "bonds_angstrom": {"O214": 2.046, "O92": 2.084, "O107": 2.125, "O120": 2.167, "O190": 2.181, "O241": 2.368}, "iao_charge": 1.28, "iao_charge_in_the_clean_stack": 1.56}, {"atom": "Hf37", "bonds_angstrom": {"O83": 2.059, "O98": 2.109, "O107": 2.114, "O80": 2.146, "O118": 2.205, "O66": 2.26}, "iao_charge": 1.3, "iao_charge_in_the_clean_stack": 1.56}, {"atom": "Si169", "bonds_angstrom": {"O254": 1.637, "O233": 1.669, "O214": 1.688}, "bond_angles_degrees": [102.0, 103.4, 106.0], "iao_charge": 0.98, "iao_charge_in_the_clean_stack": 1.78}, {"atom": "O242", "bonds_angstrom": {"Si154": 1.632, "Hf44": 2.141, "Hf50": 2.257}, "bond_angles_degrees": [108.8, 121.8, 126.8], "iao_charge": -0.86, "iao_charge_in_the_clean_stack": -0.87}], "distances_across_the_defect_angstrom": {"Hf46–Hf37": 3.34, "Hf41–Hf37": 3.34, "Hf46–Hf41": 3.81}, "broken_bonds_angstrom": {"Si169–O242": 3.04}, "largest_move_of_a_host_atom_angstrom": {"within 5 Å": 1.07, "beyond": 0.22}, "localised_orbitals": [{"eV": 2.43, "spin": "both", "filling": 1.0, "share_on_the_near_atoms": 0.88, "largest_shares": {"Si169": 0.36, "Hf46": 0.13, "Hf41": 0.1, "O233": 0.07}}, {"eV": 4.2, "spin": "both", "filling": 1.0, "share_on_the_near_atoms": 0.87, "largest_shares": {"Hf46": 0.18, "Hf37": 0.17, "Si169": 0.14, "Hf41": 0.13}}, {"eV": 6.36, "spin": "both", "filling": 0.0, "share_on_the_near_atoms": 0.49, "largest_shares": {"Hf41": 0.07, "Hf37": 0.07, "Hf46": 0.06, "Hf48": 0.05}}], "included_correction_for_periodic_images_eV": 0.17, "near_atoms_angstrom": {"Hf46": [0.69, -1.73, 0.52], "Hf41": [-0.09, 1.99, 0.36], "Hf37": [-1.21, -0.29, -1.82], "O107": [-1.8, 1.46, -0.78], "Si169": [1.44, 0.3, 2.13], "O98": [-0.89, -2.27, -1.18], "O92": [1.09, 2.09, -1.36], "O214": [1.72, 1.74, 1.29], "O83": [0.61, -0.47, -2.76], "O233": [2.45, -0.77, 1.34], "O243": [-0.79, -2.52, 1.43], "O241": [-1.7, 1.62, 2.06], "O118": [-2.98, -0.77, -0.6], "O103": [2.83, -0.95, -1.11], "Hf35": [2.33, 0.67, -2.22], "Hf48": [-3.21, 0.83, 0.95], "O117": [1.51, -3.14, -0.79], "Hf42": [-2.49, -2.58, 0.49], "O120": [-0.74, 3.74, -0.75], "O66": [-1.51, 1.23, -3.47], "O190": [-0.35, 3.57, 1.83], "O225": [1.74, -3.21, 1.76], "O254": [2.15, 0.49, 3.59], "O80": [-2.63, -1.06, -3.23], "Hf44": [4.25, -0.53, 0.44], "Hf50": [3.37, 2.92, 0.79], "O242": [4.34, 1.14, 1.78], "Si154": [5.33, 1.3, 3.07]}}, "change of HSE06's formation energy in a cell of twice the area, eV": -0.02, "higher_forms_without_the_electronic_search": {"r²SCAN": [{"eV_higher": 0.74, "net_spin_moment_mu_B": 0, "new_bonds_angstrom": {"Hf50–O92": 2.37}}]}}], "to_add_to_HSE06's_formation_energies_eV": {"with O from orthorhombic HfO₂ that is in equilibrium with the element Hf": -5.42}, "agreement_of_the_functionals": {"formation_energies_of_one_sign": "5 of 5"}, "run_times": ["r²SCAN relaxation in our DFT code, 16 runs (260 to 261 atoms): 95 to 2,174 s each on 16 vCPUs (AMD EPYC, AMD EPYC 9755, Intel Xeon, Intel Xeon 6975P-C).", "search of the defect's forms with the learned potential PET-MAD, 2 runs (260 atoms): 273 to 288 s each on 16 vCPUs (Intel Xeon).", "r²SCAN single point with a search for lower states in our DFT code, 8 runs (260 to 261 atoms): 261 to 2,945 s each on 16 vCPUs (AMD EPYC, Intel Xeon).", "r²SCAN rough single points on the proposed forms in our DFT code (260 atoms): 131 s on 16 vCPUs (Intel Xeon).", "relaxations with a learned potential, and not DFT, 10 runs (260 atoms): 6 to 15 s each on one shared H100.", "HSE06 relaxation in our DFT code, 7 runs (260 to 261 atoms): 451 to 1,105 s each on 32 vCPUs (AMD EPYC, Intel Xeon).", "HSE06 single point with a search for lower states in our DFT code (261 atoms): 63 s on one H200.", "HSE06 single point with a search for lower states in our DFT code, 12 runs (260 atoms): 1,242 to 4,148 s each on 32 vCPUs (AMD EPYC, Intel Xeon).", "HISS single point with a search for lower states in our DFT code, 5 runs (260 atoms): 1,264 to 2,543 s each on 32 vCPUs (AMD EPYC, Intel Xeon).", "HISS single point with a search for lower states in our DFT code (261 atoms): 75 s on one H200.", "TASK single point with a search for lower states in our DFT code, 6 runs (260 to 261 atoms): 414 to 1,761 s each on 16 vCPUs (AMD EPYC, Intel Xeon).", "HSE06 relaxation in our DFT code (522 atoms): 42 s on one H200.", "HSE06 relaxation in our DFT code, 5 runs (521 atoms): 60 to 153 s each on one H100."]}